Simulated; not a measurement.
{"material": "amorphous SiO₂/largely crystalline HfO₂ with an oxide layer of 75% Ta and 25% Y", "family": "dipole layers between amorphous silica and largely crystalline hafnia", "design": {"dopant": "Ta", "codopant": "Y", "share": 25}, "added_cations_1e14_per_cm2": {"Ta": 5.44, "Y": 1.81}, "method": "Learned potentials made this structure. NEP89 quenched the two films, and PET-MAD relaxed them, and then, with every mass set to 25 u, melted the middle of the stack at 5000 K, held it at 3200 K for 4.5 ps, cooled it to 1400 K in 9 ps and then to 100 K, and relaxed it. r²SCAN at 500 eV (PAW, Γ point, dipole correction) then relaxed it for up to 12 steps, towards 0.12 eV/Å. Atoms tagged 0 stayed where the potentials put them, and those tagged 2 moved as one body. The undoped stacks' and crystalline oxides' values were calculated beforehand in the DFT code, with the same PAW files. A threshold shift is the vacuum step of a blank, which is the same stack with a layer of HfO₂, less this stack's.", "check_against_measurements": "This method missed its check: for six elements, differences between mean shifts were 0.32 V off, where 0.25 was allowed and predicting no change gives 0.44. That supports a large change's direction, and not its size. The other quantities are unchecked. Measured with Y alone, in other stacks: −0.14 V for 0.1 nm of its oxide, and −0.22 V for 0.7 nm (Zheng et al., IEEE Transactions on Electron Devices, 2022).", "limits": "There is no silicon channel, gate metal or fixed charge, and the layer was put at the interface by hand. The potentials have no explicit long-range electrostatics. PET-MAD's energies favour large dipoles more than r²SCAN's do, so it probably exaggerates differences between layers. The slab's free faces can set its gap. The melt's height is fixed by an assumed volume for each oxide, which the added thickness mostly repeats.", "note": "This is one small glass. Its step scatters from glass to glass by 0.6 to 1.2 V, depending on the layer, so only the mean of many is a prediction. A state's shares are as the DFT code divides it among the atoms, and another division would give other shares.", "zero_of_the_shifts": "The blank only adds HfO₂ to HfO₂, which should shift nothing, yet its vacuum step lies 0.26 ± 0.05 V from that of the stack with no layer, for an unknown cause. So the zero of these shifts is unsure by about that much, and those from the blank were mostly more negative than the measured ones. This layer's mean shift is negative from the blank and positive from the stack with no layer, so the calculation doesn't show which way it moves a threshold.", "threshold_shift_of_all_cells_V": {"mean": -0.207, "standard_error": 0.069, "cells": 126, "mean_from_the_stack_with_no_layer": 0.056}, "r2SCAN": {"vacuum_step_hafnia_less_silica_eV": -0.755, "slab_gap_eV": 3.82, "highest_filled_state_shares": {"O": 0.95, "Si": 0.0, "Hf": 0.03, "Ta": 0.01, "Y": 0.0}, "lowest_empty_state_shares": {"O": 0.36, "Si": 0.01, "Hf": 0.01, "Ta": 0.61, "Y": 0.01}, "threshold_shift_V": -0.347, "largest_force_left_eV_per_angstrom": 0.148, "dopants": {"Ta": {"effective_coordination_number": 4.91, "oxygen_bond_angstrom": 1.928, "share_of_its_oxygens_on_Si": 0.38, "share_of_its_oxygens_on_Hf": 0.38}, "Y": {"effective_coordination_number": 5.18, "oxygen_bond_angstrom": 2.269, "share_of_its_oxygens_on_Si": 0.2, "share_of_its_oxygens_on_Hf": 0.5}}, "Si_O_Si_bridges": 42, "oxygens_on_one_Si": 12, "O_O_bonds": 0}, "structure_from_the_learned_potentials": {"cell_angstrom": [10.5, 10.5, 30.0], "elements": "O Si O Si O O Si Si O Si O Si O O O O Si O O O O Si Si O O O Si O O O O O Si O O O O Si O O O O Si O O Si Si Si O O O Si O O Si O O O O O O Si Si O O O O O Si Si Si Si O O O O O Hf O Hf O Hf O O O O Hf O O O Hf O O O Hf Hf O O O O O Hf O O O Hf O O O O O Hf Hf Hf Hf Hf Hf O O Hf O O O O Hf Hf O Hf O O Hf O Hf O O O O Hf Hf Hf O O O O Ta O O O O Y O Ta Y O O O O O O O O Ta O O Ta Ta O O Ta O", "tags": "11000111100000111010100001100110101010001001010000001100100111111111110012121112111122121221121111122122122212211212212221221212222211112212121111111111111111111111111111", "positions_angstrom": [[2.082, 9.074, 17.061], [7.464, 3.724, 10.963], [5.775, 4.204, 5.75], [0.482, 7.724, 6.393], [7.397, 4.171, 7.76], [2.912, 3.855, 10.187], [5.45, 10.249, 11.165], [1.33, 0.088, 13.94], [1.434, 1.202, 15.144], [7.151, 4.893, 6.313], [1.87, 5.605, 8.628], [2.647, 4.184, 8.639], [4.549, 8.046, 6.651], [10.038, 4.964, 7.625], [7.068, 2.603, 9.857], [8.572, 4.467, 14.478], [6.411, 6.53, 9.994], [0.224, 9.252, 5.849], [7.6, 7.645, 9.895], [6.677, 8.81, 7.764], [5.436, 0.938, 12.284], [1.114, 0.074, 6.301], [10.056, 5.0, 5.993], [2.691, 8.866, 8.554], [0.391, 0.531, 7.67], [0.986, 4.623, 11.995], [2.114, 3.55, 11.553], [0.072, 7.45, 7.969], [1.223, 1.496, 5.52], [10.18, 5.908, 10.135], [0.724, 9.248, 14.69], [8.544, 4.627, 5.489], [2.826, 9.316, 10.088], [0.797, 4.043, 5.513], [4.823, 6.535, 16.297], [3.434, 2.932, 5.804], [6.752, 10.042, 10.219], [5.918, 7.465, 7.282], [4.088, 4.281, 7.903], [10.306, 6.548, 5.511], [3.048, 8.053, 11.082], [8.363, 1.619, 7.855], [0.286, 5.98, 8.649], [1.463, 2.122, 11.32], [2.669, 10.062, 6.355], [8.898, 6.053, 14.247], [9.507, 0.617, 8.477], [7.537, 9.067, 9.11], [5.611, 6.534, 8.574], [2.092, 7.518, 6.341], [8.942, 9.605, 8.582], [4.738, 3.371, 6.707], [6.538, 3.411, 12.238], [9.897, 1.034, 10.048], [7.131, 2.637, 8.244], [1.788, 3.089, 7.767], [9.045, 3.809, 11.323], [5.706, 2.26, 7.477], [6.842, 6.506, 6.345], [7.507, 2.394, 15.921], [4.152, 10.27, 10.217], [0.597, 0.773, 11.137], [4.254, 7.56, 12.059], [7.102, 5.148, 10.335], [5.358, 6.802, 11.17], [5.129, 9.042, 12.368], [2.817, 10.454, 13.322], [1.498, 10.105, 10.483], [8.601, 3.617, 15.858], [9.988, 5.128, 11.548], [1.808, 2.898, 6.129], [3.081, 8.616, 6.989], [1.61, 1.12, 18.128], [1.989, 9.054, 24.507], [1.924, 2.822, 20.465], [5.49, 9.052, 24.503], [3.886, 0.3, 18.947], [0.259, 6.81, 20.422], [1.868, 8.023, 20.285], [3.74, 2.654, 24.069], [8.049, 9.328, 16.69], [3.763, 1.726, 20.388], [7.221, 8.475, 18.952], [5.482, 8.963, 17.162], [3.742, 4.124, 22.678], [7.242, 4.122, 22.687], [5.483, 4.295, 19.308], [1.998, 6.611, 24.452], [0.336, 5.534, 18.895], [0.239, 4.126, 22.691], [7.239, 2.65, 24.074], [5.428, 8.024, 20.668], [5.586, 0.29, 20.855], [8.989, 6.61, 24.459], [3.679, 6.885, 20.393], [0.299, 1.55, 20.168], [3.77, 8.258, 18.767], [3.29, 3.596, 12.708], [2.054, 5.487, 20.849], [1.993, 3.802, 24.499], [7.244, 1.397, 22.488], [5.453, 9.5, 19.245], [3.748, 6.652, 22.493], [0.232, 1.4, 22.493], [7.213, 3.269, 18.955], [5.492, 5.241, 22.975], [0.237, 9.372, 22.693], [7.242, 6.65, 22.496], [9.13, 2.724, 20.477], [3.738, 9.372, 22.686], [8.988, 3.801, 24.507], [9.047, 4.261, 19.037], [2.078, 4.264, 19.028], [3.741, 7.903, 24.08], [2.153, 9.732, 19.03], [0.239, 7.905, 24.087], [8.99, 5.242, 22.983], [2.115, 0.341, 20.858], [5.491, 1.358, 24.439], [7.24, 7.902, 24.083], [3.738, 1.397, 22.487], [8.648, 0.203, 20.571], [7.242, 9.369, 22.689], [5.491, 6.608, 24.453], [9.002, 9.499, 18.72], [0.238, 2.654, 24.077], [3.868, 3.123, 18.86], [5.491, 10.486, 22.97], [0.242, 6.653, 22.501], [8.988, 9.053, 24.511], [1.988, 10.489, 22.976], [5.487, 3.8, 24.5], [7.262, 6.991, 20.388], [3.727, 5.588, 18.866], [6.608, 0.649, 18.459], [8.896, 5.476, 20.758], [1.988, 1.362, 24.444], [8.988, 10.489, 22.977], [7.261, 1.708, 20.355], [1.993, 5.242, 22.977], [6.282, 0.03, 15.066], [8.986, 1.359, 24.45], [4.404, 1.697, 14.533], [5.5, 2.83, 20.754], [3.842, 8.104, 16.74], [2.172, 3.755, 16.769], [10.137, 8.104, 17.583], [3.966, 9.019, 15.09], [5.463, 5.524, 20.887], [7.03, 7.269, 16.787], [10.028, 2.867, 15.874], [5.011, 2.969, 13.279], [3.451, 5.392, 14.962], [2.24, 6.821, 16.105], [8.566, 4.67, 17.079], [9.057, 0.852, 17.634], [10.236, 6.583, 15.077], [0.204, 3.06, 18.532], [5.231, 4.214, 14.531], [9.342, 6.106, 12.655], [9.162, 7.964, 20.277], [1.074, 2.247, 16.718], [7.684, 6.932, 14.772], [3.771, 6.736, 13.31], [0.67, 7.931, 16.044], [7.404, 0.608, 16.715], [0.24, 10.101, 19.445], [0.27, 0.37, 12.691], [4.725, 10.376, 14.032], [6.901, 5.891, 18.745]]}, "structure_after_r2SCAN": {"cell_angstrom": [10.5, 10.5, 30.0], "elements": "O Si O Si O O Si Si O Si O Si O O O O Si O O O O Si Si O O O Si O O O O O Si O O O O Si O O O O Si O O Si Si Si O O O Si O O Si O O O O O O Si Si O O O O O Si Si Si Si O O O O O Hf O Hf O Hf O O O O Hf O O O Hf O O O Hf Hf O O O O O Hf O O O Hf O O O O O Hf Hf Hf Hf Hf Hf O O Hf O O O O Hf Hf O Hf O O Hf O Hf O O O O Hf Hf Hf O O O O Ta O O O O Y O Ta Y O O O O O O O O Ta O O Ta Ta O O Ta O", "tags": "11000111100000111010100001100110101010001001010000001100100111111111110012121112111122121221121111122122122212211212212221221212222211112212121111111111111111111111111111", "positions_angstrom": [[2.06, 9.118, 16.717], [7.462, 3.727, 10.974], [5.775, 4.204, 5.75], [0.482, 7.724, 6.393], [7.397, 4.171, 7.76], [2.912, 3.85, 10.186], [5.43, 10.247, 11.081], [1.281, -0.002, 13.781], [1.315, 1.112, 14.961], [7.151, 4.893, 6.313], [1.87, 5.605, 8.628], [2.647, 4.184, 8.639], [4.549, 8.046, 6.651], [10.038, 4.964, 7.625], [7.077, 2.613, 9.854], [8.337, 4.589, 14.12], [6.403, 6.522, 9.995], [0.224, 9.252, 5.849], [7.577, 7.653, 9.905], [6.677, 8.81, 7.764], [5.386, 0.94, 12.179], [1.114, 0.074, 6.301], [10.056, 5.0, 5.993], [2.691, 8.866, 8.554], [0.391, 0.531, 7.67], [0.989, 4.618, 11.991], [2.116, 3.54, 11.553], [0.072, 7.45, 7.969], [1.223, 1.496, 5.52], [10.175, 5.884, 10.107], [0.683, 9.122, 14.448], [8.544, 4.627, 5.489], [2.806, 9.338, 10.07], [0.797, 4.043, 5.513], [4.727, 6.488, 16.063], [3.434, 2.932, 5.804], [6.754, 10.068, 10.174], [5.918, 7.465, 7.282], [4.088, 4.281, 7.903], [10.306, 6.548, 5.511], [3.003, 8.067, 11.049], [8.363, 1.619, 7.855], [0.286, 5.98, 8.649], [1.446, 2.127, 11.3], [2.669, 10.062, 6.355], [8.742, 6.168, 14.017], [9.507, 0.617, 8.477], [7.537, 9.067, 9.11], [5.611, 6.534, 8.574], [2.092, 7.518, 6.341], [8.942, 9.605, 8.582], [4.738, 3.371, 6.707], [6.515, 3.406, 12.23], [9.87, 1.076, 10.018], [7.131, 2.637, 8.244], [1.788, 3.089, 7.767], [9.044, 3.818, 11.336], [5.706, 2.26, 7.477], [6.842, 6.506, 6.345], [7.515, 2.36, 15.444], [4.139, 10.278, 10.133], [0.574, 0.791, 11.08], [4.203, 7.526, 12.001], [7.111, 5.15, 10.336], [5.307, 6.752, 11.132], [5.106, 9.014, 12.242], [2.776, 10.452, 13.16], [1.477, 10.144, 10.404], [8.522, 3.659, 15.43], [10.0, 5.132, 11.524], [1.808, 2.898, 6.129], [3.081, 8.616, 6.989], [1.575, 1.216, 17.88], [1.926, 9.134, 24.118], [1.856, 2.915, 20.079], [5.426, 9.132, 24.114], [3.876, 0.342, 18.555], [0.188, 6.879, 19.994], [1.789, 8.093, 19.906], [3.677, 2.735, 23.68], [8.178, 9.237, 16.372], [3.694, 1.783, 19.98], [7.171, 8.43, 18.574], [5.443, 8.945, 16.821], [3.679, 4.204, 22.29], [7.179, 4.203, 22.299], [5.41, 4.324, 18.923], [1.935, 6.691, 24.063], [0.237, 5.534, 18.508], [0.176, 4.207, 22.302], [7.176, 2.73, 23.685], [5.371, 8.089, 20.299], [5.562, 0.366, 20.435], [8.926, 6.69, 24.07], [3.594, 6.937, 20.025], [0.242, 1.644, 19.854], [3.724, 8.327, 18.451], [3.275, 3.566, 12.725], [1.96, 5.575, 20.453], [1.93, 3.883, 24.11], [7.18, 1.478, 22.099], [5.441, 9.533, 18.872], [3.685, 6.732, 22.104], [0.169, 1.481, 22.104], [7.103, 3.241, 18.535], [5.429, 5.321, 22.587], [0.174, 9.453, 22.305], [7.179, 6.731, 22.108], [9.016, 2.808, 20.136], [3.675, 9.452, 22.298], [8.924, 3.882, 24.118], [8.903, 4.323, 18.665], [1.993, 4.305, 18.606], [3.678, 7.983, 23.691], [2.085, 9.815, 18.668], [0.176, 7.986, 23.698], [8.926, 5.322, 22.594], [2.085, 0.42, 20.484], [5.428, 1.438, 24.05], [7.177, 7.983, 23.694], [3.675, 1.477, 22.099], [8.599, 0.274, 20.247], [7.179, 9.45, 22.3], [5.428, 6.688, 24.064], [8.927, 9.534, 18.498], [0.175, 2.734, 23.688], [3.807, 3.165, 18.46], [5.428, 10.566, 22.581], [0.179, 6.733, 22.113], [8.924, 9.134, 24.122], [1.925, 10.57, 22.587], [5.424, 3.88, 24.111], [7.19, 7.01, 20.033], [3.632, 5.636, 18.492], [6.946, 0.525, 18.069], [8.829, 5.553, 20.379], [1.925, 1.442, 24.055], [8.925, 10.57, 22.588], [7.198, 1.78, 20.001], [1.93, 5.323, 22.588], [6.369, -0.059, 14.75], [8.923, 1.439, 24.061], [4.41, 1.623, 14.496], [5.425, 2.902, 20.376], [3.786, 8.077, 16.461], [1.989, 3.732, 16.474], [10.236, 8.125, 17.562], [3.947, 8.91, 14.779], [5.398, 5.591, 20.486], [6.953, 7.255, 16.461], [10.019, 3.074, 15.346], [5.017, 2.951, 13.301], [3.281, 5.278, 14.836], [2.112, 6.782, 15.926], [8.425, 4.655, 16.694], [9.369, 0.891, 16.862], [9.964, 6.626, 15.045], [0.007, 3.057, 18.176], [5.156, 4.184, 14.569], [9.396, 6.236, 12.518], [9.072, 8.059, 20.006], [0.813, 2.208, 16.438], [7.494, 7.063, 14.397], [3.683, 6.656, 13.204], [0.578, 7.91, 15.898], [7.609, 0.551, 16.252], [0.166, 10.224, 19.125], [0.188, 0.332, 12.585], [4.706, 10.348, 13.868], [6.914, 5.852, 18.399]]}, "run_times": ["melt and quench of 2 cells with the learned potential PET-MAD, 64 runs (170 atoms): 2,291 to 6,774 s each on 4 vCPUs (AMD EPYC, Intel Xeon).", "r²SCAN relaxation, 128 runs (170 atoms): 118 to 1,296 s each on 16 vCPUs (AMD EPYC, Intel Xeon).", "HSE06 single point, 4 runs (170 atoms): 442 to 1,157 s each on 16 vCPUs (AMD EPYC)."]}